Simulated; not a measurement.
{"formula": "MnIn6Cl8", "space_group": "R-3", "property": "effective masses", "method": {"name": "r²SCAN+U+rVV10 without spin–orbit coupling or phonons, as the bare bands' conductivity masses, averaged over each edge's carriers at 300 K", "program": "The DFT code and BoltzTraP2 26.3.1", "known_error": "We have no test on magnets, whose masses depend strongly on the functional and the U."}, "notes": ["A carrier's mass is the harmonic mean over directions.", "The distance to the next band is the least at one k-point, among the states within 0.1 eV of the edge.", "Spin–orbit coupling on its heavy atoms can change the masses markedly.", "The moments are held in their order, which a real crystal may have lost at 300 K. Another order, even of nearly the same energy, can halve or double a heavy mass.", "These masses can depend strongly on the U, and with the same U two codes differed by a quarter in one of our tests. Real carriers in such a crystal may hop as small polarons, which are left out.", "The remaining notes are on the crystal's structure and ground state.", "In our tests on five chlorides and bromides, the gap in r²SCAN with a U was up to 1.5 eV too narrow.", "r²SCAN+U+rVV10 can choose the wrong magnetic order, or give one to a crystal that really has none."], "caution": "The crystal's structure or ground state is in some doubt; see the notes after the results.", "structure": {"cell": {"a": 9.311, "c": 17.229}, "sites": [["Mn", "3a", 0, 0, 0], ["In", "18f", 0.0103, 0.4039, 0.9124], ["Cl", "6c", 0, 0, 0.2769], ["Cl", "18f", 0.0352, 0.7959, 0.9175]], "relaxed_in": "r²SCAN+U+rVV10 (U = 1.7 eV on Mn)", "starting_structure": "a calculated one from the Alexandria database"}, "values": {"electron_mass_mₑ": 1.6, "electron_masses_by_direction_mₑ": {"in the ab plane": 1.9, "along c": 1.2}, "electron_density_of_states_mass_mₑ": 5.1, "effective_density_of_conduction_states_at_300_K_per_cm3": 2.9e+20, "distance_to_the_next_conduction_band_of_its_spin_eV": 0.05, "hole_mass_mₑ": 2.3, "hole_masses_by_direction_mₑ": {"in the ab plane": 1.9, "along c": 3.8}, "hole_density_of_states_mass_mₑ": 6.4, "effective_density_of_valence_states_at_300_K_per_cm3": 4.1e+20, "distance_to_the_next_valence_band_of_its_spin_eV": 0.0}, "ground_state": {"method": "r²SCAN+U+rVV10", "program": "dft", "energy_above_hull_meV_per_atom": 28, "magnetic_order": "antiferromagnetic"}, "notes_on_the_results": {"notes": ["The magnetic cell is twice as large as the crystal's primitive cell. That folds the bands, so the next band can be the same one, brought from another wavevector.", "The remaining notes are on the crystal's structure and ground state.", "The crystal's relaxation moved far from the starting structure.", "The spins lie 7.9 Å or more apart and hardly couple, so they would be paramagnetic at all but the lowest temperatures."]}, "run_times": {"this_property": ["r²SCAN+U+rVV10 single point with band energies, 7 runs (30 atoms, 4×4×4 k-mesh, spin-polarised): from 33 s (bands at 2 k-points) to 7.7 min (bands at 320 k-points) on 16 vCPUs, summing to 26 min.", "BoltzTraP2, band interpolation and Boltzmann transport (30 atoms, 28 bands, 647 irreducible k-points): 19 s on 4 vCPUs (AMD EPYC).", "Together these used 6.8 vCPU-hours."]}}